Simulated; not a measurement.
{"formula": "YScO2Se", "space_group": "P2_1/m", "property": "point defect", "of": {"defect": "Zr on Y's site"}, "method": {"name": "r²SCAN supercell at one k-point, searched from several starting structures in PBEsol, corrected for its size, and set against HSE06's band edges", "program": "VASP 6.6.1, with our DFT code for the band edges and the permittivity, and pydefect 0.10.1 for the correction"}, "notes": ["Charges from +1 to −1 were calculated, in a supercell of 60 atoms whose images lie 10.1 Å apart. There, at one mean-value k-point, away from Γ, VASP relaxed eleven defect structures with PBEsol, and then, with r²SCAN, the best at each charge that the defect held. A relaxation stops, often at its first step in the second functional, once it is predicted to gain under 4 meV more in the first or 8 meV in the second, and that gain is counted. One that runs out of steps may have up to 50 meV left. The size correction (after Kumagai and Oba) uses a static permittivity of 11 to 21 by axis.", "The remaining notes are on the crystal's structure and ground state.", "The gap in r²SCAN is typically 20 to 30% too narrow, by our tests."], "caution": "Some of these results are doubtful; see the notes after them.", "structure": {"cell": {"a": 6.378, "b": 3.935, "c": 7.322, "beta": 110.66}, "sites": [["Y", "2e", 0.1879, 0.25, 0.4343], ["Sc", "2e", 0.1562, 0.25, 0.9269], ["O", "2e", 0.9691, 0.25, 0.1038], ["O", "2e", 0.9861, 0.25, 0.6333], ["Se", "2e", 0.5328, 0.25, 0.2551]], "relaxed_in": "r²SCAN", "starting_structure": "a calculated one from the Alexandria database"}, "values": {"host_band_gap_eV": 3.25, "stable_charges": [1, 0], "further_charges_may_be_stable": true, "transition_levels": [{"charges": "+1/0", "above_valence_band_eV": 2.58, "below_conduction_band_eV": 0.67, "kind": "electron localised at the defect"}], "formation_energy_with_fermi_level_at_valence_band_top_eV": {"+1": -1.86, "0": 0.71, "-1": 4.19}, "formation_energy_with_fermi_level_in_mid_gap_eV": -0.24, "growth_for_these_energies": {"favours_the_defect": "most", "chemical_potentials_from_elements_at_0_K_eV": {"Zr": -1.1, "Y": -2.49}, "in_equilibrium_with": ["solid Y₂O₂Se from the Materials Project", "solid ZrO₂ from the Materials Project", "solid ZrSe from the Materials Project"]}, "unpaired_electrons": {"+1": 0, "0": 1}, "capture_of_a_carrier": {"charge_before": 0, "captures": "hole", "zero_phonon_line_eV": 2.58, "relaxation_energy_eV": 0.53, "mean_phonon_energy_meV": 56, "huang_rhys_factor": 9.4, "classical_barrier_to_nonradiative_capture_eV": 1.97, "emission_peak_if_radiative_eV": 2.05, "emission_width_at_300_K_eV": 0.46}}, "ground_state": {"method": "r²SCAN", "program": "our DFT code", "energy_above_hull_meV_per_atom": 5, "magnetic_order": "none"}, "notes_on_the_results": {"notes": ["Aligned by the mean electrostatic potential, HSE06's valence-band top lies 0.29 eV below r²SCAN's, and its conduction-band bottom 0.25 eV above r²SCAN's, whose gap is 2.70 eV with the supercell's settings. Unless it is said below, a deep level stays put while those edges move, so its depth changes by that edge's shift.", "At the level (+1/0) the electron is localised on a single Zr (one with 4 O and 3 Se neighbours). Its energy is taken from the orbital that it fills, in the distorted cell with that orbital empty, since r²SCAN would spread it out, and moves with the conduction-band bottom from r²SCAN to HSE06. It isn't known whether the defect can turn negative, since no starting structure put a second electron into the first one's distortion.", "At a charge of +1, it has 4 O at 2.09 to 2.16 Å and 3 Se at 2.78 to 3.04 Å, where Y had 4 O at 2.23 to 2.33 Å and 3 Se at 2.93 to 3.06 Å. At a charge of 0 the defect has the localised electron. 66% of its orbital is on one Zr, with 6% on one Sc nearby. The Zr's 4 bonds to O, of 2.09 to 2.16 Å, lengthen by between 0.04 and 0.11 Å, and its 3 bonds to Se, of 2.78 to 3.04 Å, lengthen by between 0.03 and 0.07 Å.", "These energies put the crystal 5 meV per atom above its competing phases of other formulas, which is within the functional's error, so it is taken as level with them, which narrows the chemical potentials' range or fixes them.", "At a charge of 0 the defect can capture a hole from the valence-band top, which frees 2.58 eV. The atoms then move, by 1.9 amu^½ Å in mass-weighted distance, and give 0.53 eV to phonons, so the emission peaks at 2.05 eV. Of that relaxation, 0.24 eV is the correction for the cell's size, mostly for the ions' polarisation beyond it. The motion and its forces are only those within the cell. By the forces that set off that motion, the phonons' mean energy is 56 meV, and so the Huang–Rhys factor is 9.4. That makes the band 0.41 eV wide at half its height in the cold, and 0.46 eV at 300 K. The two states' parabolas cross 2.0 eV up, which is the classical barrier to capture without light. Any error in HSE06's gap passes into these energies. Stiff modes rule the phonons' mean energy, so the Huang–Rhys factor is a lower bound. This isn't the light of a transition within Zr's own d or f shells, which wasn't calculated. In our tests in GaN, this method's emission peaks were 0.15 to 0.9 eV too low.", "Where Zr has a partly filled d or f shell, its levels are less sure, since r²SCAN misplaces such a shell. At a charge of −1 the extra electrons spread widely from each of the search's usual starting structures that settled in PBEsol, whose conduction band lies too low. So four distorted starting structures were relaxed again at a k-point where that band lies 0.41 eV higher. None gave a settled structure with those electrons localised in the gap. A DX centre isn't ruled out.", "O₂ is taken as no richer than at 1000 K and 1 bar, and all else is at 0 K. With the Fermi level less than 1.86 eV above the valence-band top its energy is below zero, so it would form until it had pushed the Fermi level back.", "At a charge of −1, where it isn't stable, the last carriers may be the band's own, which only so small a cell holds near the defect. Only the nearest neighbours are listed, so longer bonds may be left out. HSE06 often makes so wide a gap too narrow, by a few tenths of an eV or, in the widest, by over 2 eV, so levels may lie further from one edge or both than is given, and one just inside the true gap may be missed. The edges' error also passes into the formation energies of charged states, and of those with a shallow or localised carrier."], "on_the_method": {"known_error": "Twenty donors' levels were 0.15 eV from measured ones on average, but the seven deeper than 0.1 eV were 0.4 off and the worst 1.4; formation energies were 0.5 eV off for Schottky and Frenkel pairs, nearly all in halides, and a like calculation of neutral oxygen vacancies was 0.8 eV off."}}, "run_times": {"this_property": ["Our DFT code, r²SCAN single point (10 atoms, 54 k-points): 9 s on 4 vCPUs (AMD EPYC).", "Our DFT code, HSE06 single point with band energies (10 atoms, 54 k-points, bands at 3 k-points): 46 s on 16 vCPUs (AMD EPYC).", "Our DFT code, r²SCAN single point with band energies (10 atoms, 120 k-points, bands at 4 k-points): 12 s on 4 vCPUs (AMD EPYC).", "Our DFT code, r²SCAN DFPT Γ-point phonons, permittivity and Born charges with their ground state (10 atoms, 54 k-points, further k-points of its own for the field's response): 26 s on 16 vCPUs (AMD EPYC).", "pydefect, finite-size charge corrections, 18 runs: 2 to 4 s each on 4 vCPUs, summing to 42 s.", "Its runs, timed or not, include those on the perfect crystal, and any on an element, but not those behind its hull of competing phases."]}}